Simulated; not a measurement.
{"formula": "Cs4MnBr6", "space_group": "R-3c", "property": "orbital make-up of the electronic states", "method": {"name": "r²SCAN+U+rVV10 (U = 1.7 eV on Mn), with Löwdin's projections of the states", "program": "our DFT code", "known_error": "In our tests on eleven compounds of Cr to Ni, VASP's U, which acts on other orbitals than our DFT code's, gave the d states 1 to 9 points more of the valence edge, in one made the lowest empty state another band's, and moved the d states' centre up by up to 0.4 eV and the anion's p down by up to 0.6 in the five where those were compared, while another choice of orbitals often changes a share by 10 to 60% of itself."}, "notes": ["Our DFT code projects the states on free atoms' orbitals, made orthogonal by Löwdin's method, and our own script averages over energy, so counts and shares are approximate.", "A shell's centre is the mean energy of the middle 80% of its filled states, over all its element's atoms, and its marks are the means around their 10% and 90% points. Its count includes its share of the bonds, so a formally empty shell has one too.", "Energies are from the valence-band top, and states are counted down to −12 eV, or −17 for Cs 5p and Br 4p. A shell may have gaps between its marks, so its centre is a mean and needn't be a level. Weight in a distant band can pull a mark far out, and the centre too.", "The U lowers the filled states of the shell that it acts on and raises the empty ones, so these figures depend on its size.", "The shares of the highest filled and the lowest empty state are means over any states that are degenerate with them. Those within 0.3 eV can differ, since a flatter band nearby can outweigh that state.", "The empty d shell of Cs isn't projected on, so the other atoms' shares take in part of that weight.", "These states are calculated without spin–orbit coupling, which would split Br 4p and Cs 5p.", "The remaining notes are on the crystal's structure and ground state.", "In our tests on five chlorides and bromides, the gap in r²SCAN with a U was up to 1.5 eV too narrow.", "r²SCAN+U+rVV10 can choose the wrong magnetic order, or give one to a crystal that really has none."], "caution": "Some of these results are doubtful; see the notes after them.", "structure": {"cell": {"a": 13.271, "c": 17.061}, "sites": [["Cs", "6a", 0, 0, 0.25], ["Cs", "18e", 0.3659, 0, 0.25], ["Mn", "6b", 0, 0, 0], ["Br", "36f", 0.0213, 0.1789, 0.4073]], "relaxed_in": "r²SCAN+U+rVV10 (U = 1.7 eV on Mn)", "starting_structure": "a guess, made by putting other elements into another crystal's structure, and relaxing or resizing it with learned potentials"}, "values": {"filled_shells": {"Cs 5p": {"electrons_per_atom": 6.0, "centre_eV": -6.9, "lower_mark_eV": -7.1, "upper_mark_eV": -6.8}, "Mn 3d": {"electrons_per_atom": 5.2, "centre_eV": -2.95, "lower_mark_eV": -3.4, "upper_mark_eV": -0.8}, "Br 4p": {"electrons_per_atom": 5.7, "centre_eV": -1.21, "lower_mark_eV": -2.5, "upper_mark_eV": -0.5}}, "shares_within_0.3_eV_of_the_valence_band_top_percent": {"Br 4p": 78, "Mn 3d": 20, "the rest": 2}, "shares_within_0.3_eV_of_the_conduction_band_bottom_percent": {"Mn 3d": 7, "Br 4p": 4, "the rest": 89}, "shares_of_the_highest_filled_state_percent": {"Br 4p": 78, "Mn 3d": 20, "the rest": 2}, "shares_of_the_lowest_empty_state_percent": {"Br 4p": 2, "the rest": 98}}, "ground_state": {"method": "r²SCAN+U+rVV10", "program": "our DFT code", "energy_above_hull_meV_per_atom": 21, "magnetic_order": "antiferromagnetic", "kind_of_order_is_decided_in_this_method": false}, "notes_on_the_results": {"notes": ["The highest energy at which Cs 5p holds most of the states is −6.70 eV, and the next band begins 3.25 eV above that.", "The rest of the states lies in shells that aren't named, such as most elements' outer s, or in no orbital, as between the atoms. At the conduction-band bottom it is so large that the named shells are a poor description. Most metals' empty p shells aren't projected on, so their neighbours' counts and shares take in part of that weight.", "The remaining notes are on the crystal's structure and ground state.", "The magnetic order is undecided, since the lowest states are too close to rank with confidence. The spins lie 8.2 Å or more apart and hardly couple, so they would be paramagnetic at all but the lowest temperatures.", "The gap depends on the order: in r²SCAN+U+rVV10 and on the same k-points, another state, with a net moment of 5.0 μB per formula unit, has a gap that is 0.17 eV narrower."]}, "run_times": {"this_property": ["Our DFT code, r²SCAN+U+rVV10 single point with density of states (22 atoms, 3×3×3 k-mesh, 6×6×6 k-mesh for the density of states, spin-polarised): 2.3 min on 16 vCPUs (Intel Xeon)."]}}